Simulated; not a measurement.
{"formula": "ZrAuIn", "space_group": "F-43m", "property": "point defect", "of": {"defect": "interstitial H"}, "method": {"name": "r²SCAN supercell at one k-point, searched from several starting structures in PBEsol, corrected for its size, and set against HSE06's band edges", "program": "VASP 6.6.1, with our DFT code for the band edges and the permittivity, and pydefect 0.10.1 for the correction", "known_error": "Hydrogen's levels were 0.07 eV from measured ones on average in eight semiconductors; formation energies were 0.5 eV off for Schottky and Frenkel pairs, nearly all in halides, and a like calculation of neutral oxygen vacancies was 0.8 eV off."}, "notes": ["Charges from +1 to −1 were calculated, in a supercell of 48 atoms whose images lie 11.2 Å apart. There, at one mean-value k-point, away from Γ, VASP relaxed nine defect structures with PBEsol, and then, with r²SCAN, the best at each charge that the defect held. A relaxation stops, often at its first step in the second functional, once it is predicted to gain under 4 meV more in the first or 8 meV in the second, and that gain is counted. One that runs out of steps may have up to 50 meV left. The size correction (after Kumagai and Oba) uses a static permittivity of 24.", "H₂ is taken as no richer than at 1000 K and 1 bar, and all else is at 0 K.", "Only its likeliest places were calculated, so a lower one may have been missed. Only the nearest neighbours are listed, so longer bonds may be left out.", "The remaining notes are on the crystal's structure and ground state.", "In an intermetallic compound, boride, carbide or silicide of a transition metal, the gap in r²SCAN can be too wide as well as too narrow.", "With spin–orbit coupling a gap in r²SCAN is usually too narrow, so it needn't be nearer the real one than the gap without."], "structure": {"cell": {"a": 6.467}, "sites": [["Zr", "4a", 0, 0, 0], ["Au", "4c", 0.25, 0.25, 0.25], ["In", "4b", 0.5, 0.5, 0.5]], "relaxed_in": "r²SCAN", "starting_structure": "a calculated one from the Materials Project"}, "values": {"host_band_gap_eV": 0.68, "stable_charges": [1, 0], "transition_levels": [{"charges": "+1/0", "above_valence_band_eV": 0.67, "below_conduction_band_eV": 0.01, "kind": "shallow donor"}], "formation_energy_with_fermi_level_at_valence_band_top_eV": {"+1": 0.91, "0": 1.58, "-1": 2.27}, "formation_energy_with_fermi_level_in_mid_gap_eV": 1.25, "growth_for_these_energies": {"favours_the_defect": "most", "chemical_potentials_from_elements_at_0_K_eV": {"H": -0.71}, "in_equilibrium_with": ["H₂ gas at 1000 K and 1 bar"]}}, "ground_state": {"method": "r²SCAN", "program": "our DFT code", "energy_above_hull_meV_per_atom": 0, "magnetic_order": "none"}, "notes_on_the_results": {"notes": ["Aligned by the mean electrostatic potential, HSE06's valence-band top lies 0.16 eV below r²SCAN's, and its conduction-band bottom 0.07 eV below r²SCAN's, whose gap is 0.59 eV with the supercell's settings. These values leave out spin–orbit coupling, which narrows the ground state's gap by 0.12 eV. Unless it is said below, a deep level stays put while those edges move, so its depth changes by that edge's shift.", "The level (+1/0) is shallow: no deeper state of its electron was found by a search that began in PBEsol, and a hydrogen-like model with a calculated band mass of 0.4 free-electron masses binds it by under 0.01 eV. No negative state was found to be stable in the gap (though −1 misses by only 0.01 eV).", "At a charge of +1, it has 1 Au at 1.81 Å.", "At a charge of −1 it or the atoms near it can rearrange, but the best such structure that was found misses being stable by 0.01 eV where it comes nearest: it has 4 Zr at 2.56 to 2.77 Å and 4 In at 2.78 to 2.96 Å."]}, "run_times": {"this_property": ["Our DFT code, r²SCAN single point (3 atoms, 5×5×5 k-mesh): 4 s on 4 vCPUs (AMD EPYC).", "Our DFT code, HSE06 single point with band energies (3 atoms, 6×6×6 k-mesh, bands at 1 k-point): 14 s on 16 vCPUs (AMD EPYC).", "Our DFT code, r²SCAN single point with band energies (3 atoms, 7×7×7 k-mesh, bands at 4 k-points): 5 s on 4 vCPUs (AMD EPYC).", "Our DFT code, r²SCAN DFPT Γ-point phonons, permittivity and Born charges with their ground state (3 atoms, 8×8×8 k-mesh, further k-points of its own for the field's response): 15 s on 4 vCPUs (Intel Xeon 6975P-C).", "pydefect, finite-size charge corrections, 9 runs: 2 s each on 4 vCPUs (AMD EPYC), summing to 18 s.", "Its runs, timed or not, include those on the perfect crystal, and any on an element, but not those behind its hull of competing phases."]}}